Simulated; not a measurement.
{"formula": "Nb4Rh3Ir", "space_group": "Pmmm", "property": "orbital make-up of the electronic states", "method": {"name": "r²SCAN, with Löwdin's projections of the states", "program": "our DFT code", "known_error": "In our tests on 61 crystals, our DFT code and VASP agreed within 0.05 eV on a centre and 1 point on a share nine times in ten, but another choice of orbitals often changes a share by 10 to 60% of itself, and typically moves a centre by 0.1 eV, or by 0.3 for an early metal's d and 0.7 for a metal's p."}, "notes": ["Our DFT code projects the states on free atoms' orbitals, made orthogonal by Löwdin's method, and our own script averages over energy, so counts and shares are approximate.", "A shell's centre is the mean energy of the middle 80% of its filled states, over all its element's atoms, and its marks are the means around their 10% and 90% points. Its count includes its share of the bonds, so a formally empty shell has one too.", "Energies are from the Fermi level, and states are counted down to −12 eV, or −17 for Nb 4d. A shell may have gaps between its marks, so its centre is a mean and needn't be a level. Weight in a distant band can pull a mark far out, and the centre too.", "Densities of states are of both spins, and are converged to about 5%, except beside narrow peaks and in dips. Those at the Fermi level are averaged over about 0.1 eV, so beside a steep edge they take in its tail.", "The rest of the states lies in shells that aren't named, such as most elements' outer s, or in no orbital, as between the atoms. Most metals' empty p shells aren't projected on, so their neighbours' counts and shares take in part of that weight.", "These states are calculated without spin–orbit coupling, which would split Ir 5d."], "structure": {"cell": {"a": 2.852, "b": 3.856, "c": 11.41}, "sites": [["Nb", "2q", 0, 0, 0.1256], ["Nb", "2q", 0, 0, 0.3763], ["Rh", "1f", 0.5, 0.5, 0], ["Rh", "2t", 0.5, 0.5, 0.2489], ["Ir", "1h", 0.5, 0.5, 0.5]], "relaxed_in": "r²SCAN", "starting_structure": "a calculated one from the Alexandria database"}, "values": {"filled_shells": {"Nb 4d": {"electrons_per_atom": 4.1, "centre_eV": -2.53, "lower_mark_eV": -4.9, "upper_mark_eV": -0.4}, "Rh 4d": {"electrons_per_atom": 8.2, "centre_eV": -2.96, "lower_mark_eV": -4.7, "upper_mark_eV": -1.1}, "Ir 5d": {"electrons_per_atom": 7.9, "centre_eV": -3.31, "lower_mark_eV": -5.1, "upper_mark_eV": -1.1}}, "states_at_the_fermi_level_per_eV_per_atom": 0.79, "mean_states_per_eV_per_atom_in_ranges_from_the_fermi_level": {"−1.5 to 0 eV": 1.02, "−0.3 to 0 eV": 0.76, "0 to 0.3 eV": 0.8, "0 to 1.5 eV": 0.66}, "shares_at_the_fermi_level_percent": {"Nb 4d": 60, "Rh 4d": 20, "Ir 5d": 6, "the rest": 13}, "states_at_the_fermi_level_per_eV_per_atom_of_its_element": {"Nb 4d": 0.96, "Rh 4d": 0.43, "Ir 5d": 0.4}}, "ground_state": {"method": "r²SCAN", "program": "our DFT code", "energy_above_hull_meV_per_atom": 45, "magnetic_order": "none"}, "notes_on_the_results": {"notes": ["Within 1.5 eV of the Fermi level the density of states, per eV and atom and averaged over about 0.1 eV, is highest (1.30) at −0.70 eV. Within 1.5 eV of the Fermi level it is lowest (0.53) at +0.65 eV."]}, "run_times": {"this_property": ["Our DFT code, r²SCAN single point with density of states (8 atoms, 324 k-points, 2,346-point k-mesh for the density of states): 50 s on 16 vCPUs (Intel Xeon)."]}}